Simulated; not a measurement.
{"formula": "LiZr3Ir4", "space_group": "I4/mmm", "property": "Mössbauer parameters", "of": {"nucleus": "193Ir"}, "method": {"name": "r²SCAN", "program": "dft", "known_error": "These runs use's own PAW data, which differ from the ground state's."}, "notes": ["Spin–orbit coupling is left out, which can move the gradients at and beside Ir. In our tests it moved some heavy elements' by next to nothing, and Bi's in Bi₂Se₃ by over half."], "values": {"sites": {"Ir": {"isomer_shift_mm_per_s": 1.27, "quadrupole_splitting_mm_per_s": 1.59, "Vzz_1e21_V_per_m2": 10.3, "asymmetry": 0.02, "Vzz_axis": "along c"}}}, "structure": {"cell": {"a": 4.412, "c": 13.683}, "sites": [["Li", "2a", 0, 0, 0], ["Zr", "2b", 0, 0, 0.5], ["Zr", "4e", 0, 0, 0.2444], ["Ir", "8g", 0, 0.5, 0.1233]], "relaxed_in": "r²SCAN", "starting_structure": "a calculated one from the Alexandria database"}, "ground_state": {"method": "r²SCAN", "program": "dft", "energy_above_hull_meV_per_atom": 31, "magnetic_order": "none"}, "notes_on_the_results": {"notes": ["The parameters are for atoms at rest. Velocities are for the γ ray of 73 keV. The splitting has the sign of eQVzz, for the ground level's tabulated quadrupole moment Q of +751 mb (Stone, IAEA, INDC(NDS)-0833, 2021).", "By Löwdin's projections in the DFT code, Ir's d orbitals hold 8.07 electrons, and dxy + dx²−y² − (dxz + dyz)/2 − dz² is −0.10, with z along the axis of Vzz. These counts move charge from anions to cations, so they compare only between sites with like neighbours, and to about 0.03 electron. A positive imbalance makes Vzz more positive, but uneven p orbitals, which aren't counted, often outweigh it.", "The isomer shift is against Ir metal, from the density at the nucleus by a straight line that is fitted to the measured shifts of 7 sites. So few sites make the known error itself unsure, and five of them are complex ions, which we calculated in salts of our own choice."]}, "run_times": {"this_property": ["r²SCAN single point with electric field gradients (8 atoms, 3,087 k-points): 49 s on 4 vCPUs (Intel Xeon).", "r²SCAN single point with electric field gradients on a coarser k-mesh as a check (8 atoms, 1,600 k-points): 50 s on 4 vCPUs (Intel Xeon).", "r²SCAN single point (8 atoms, 800 k-points): 22 s on 4 vCPUs (Intel Xeon).", "Together these used 8.1 vCPU-minutes."]}}